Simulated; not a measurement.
{"formula": "InAs", "space_group": "P6_3mc", "property": "point defect", "of": {"defect": "As vacancy"}, "method": {"name": "r²SCAN+rVV10 supercell at one k-point, searched from several starting structures in PBEsol, corrected for its size, and set against HSE06's band edges", "program": "VASP 6.6.1, with our DFT code for the band edges and the permittivity, and pydefect 0.10.1 for the correction", "known_error": "Seven anion vacancies' levels were 0.6 eV from measured ones on average; formation energies were 0.5 eV off for Schottky and Frenkel pairs, nearly all in halides, and a like calculation of neutral oxygen vacancies was 0.8 eV off."}, "caution": "Some of these results are doubtful; see the notes after them.", "structure": {"cell": {"a": 4.291, "c": 7.054}, "sites": [["In", "2b", "1/3", "2/3", 0], ["As", "2b", "1/3", "2/3", 0.3743]], "relaxed_in": "r²SCAN+rVV10", "starting_structure": "a calculated one from the Open Quantum Materials Database"}, "values": {"host_band_gap_eV": 0.47, "stable_charges": [1, 0], "transition_levels": [{"charges": "+1/0", "above_valence_band_eV": 0.46, "below_conduction_band_eV": 0.0, "kind": "shallow donor"}], "formation_energy_with_fermi_level_at_valence_band_top_eV": {"+3": 1.97, "+2": 2.13, "+1": 1.57, "0": 2.04, "-1": 2.64}, "formation_energy_with_fermi_level_in_mid_gap_eV": 1.81, "growth_for_these_energies": {"favours_the_defect": "most", "chemical_potentials_from_elements_at_0_K_eV": {"As": -0.71}, "in_equilibrium_with": ["elemental In"]}, "opposite_growth": {"chemical_potentials_from_elements_at_0_K_eV": {"As": 0.0}, "in_equilibrium_with": ["elemental As"], "adds_to_formation_energy_eV": 0.71}}, "ground_state": {"method": "r²SCAN+rVV10", "program": "our DFT code", "energy_above_hull_meV_per_atom": 7, "magnetic_order": "none"}, "notes_on_the_results": {"notes": ["Charges from +3 to −3 were calculated, in a supercell of 48 atoms whose images lie 11.1 Å apart. There, at one mean-value k-point, away from Γ, VASP relaxed 21 defect structures with PBEsol, and then, with r²SCAN+rVV10, the best at each charge that the defect held. A relaxation stops, often at its first step in the second functional, once it is predicted to gain under 4 meV more in the first or 8 meV in the second, and that gain is counted. One that runs out of steps may have up to 50 meV left. The size correction (after Kumagai and Oba) uses a static permittivity of 13.1 to 14.5 by axis, from our DFT code's perturbation theory with r²SCAN. That functional gives this crystal a direct gap of only 0.21 eV, so the permittivity is a rough one, from a coarse k-mesh that avoids the points of high symmetry.", "Aligned by the mean electrostatic potential, HSE06's valence-band top lies 0.14 eV below r²SCAN+rVV10's, and its conduction-band bottom 0.15 eV above r²SCAN+rVV10's, whose gap is 0.18 eV with the supercell's settings. Unless it is said below, a deep level stays put while those edges move, so its depth changes by that edge's shift.", "The level (+1/0) is shallow: no deeper state of its electron was found by a search that began in PBEsol, and a hydrogen-like model with a calculated band mass of 0.049 free-electron masses binds it by under 0.01 eV. No negative state was found to be stable in the gap (though the crossing (+1/−1) lies only 0.07 eV inside the conduction band).", "At a charge of +1, its 4 nearest In (at first 2.63 Å away) move by up to 0.4 Å outwards and 0.5 Å inwards.", "At a charge of −1 it or the atoms near it can rearrange, but the best such structure that was found misses being stable by 0.14 eV where it comes nearest: its 4 nearest In (at first 2.63 Å away) move about 0.4 Å inwards.", "With the Fermi level at the valence-band top, the formation energy is 3.85 eV at a charge of −2 and 4.96 eV at −3. By these runs those charges are never stable, and in a larger cell the defect may not keep them.", "At a charge of +2, where it isn't stable, the last carriers may be the band's own, which only so small a cell holds near the defect. With so narrow a gap in r²SCAN the bands are far from parabolic, so the band mass is rough, and so is a shallow level's depth.", "The remaining notes are on the crystal's structure and ground state.", "The crystal lies 7 meV per atom above another structure of this formula, a measured one (COD 1537448) in space group F-43m.", "In r²SCAN+rVV10, a gap as narrow as this crystal's is often half the real one, or less."]}, "run_times": {"this_property": ["Our DFT code, r²SCAN single point, 2 runs (4 atoms): 6 s (108 k-points) and 10 s (486 k-points) on 4 vCPUs (Intel Xeon).", "Our DFT code, r²SCAN single point with band energies, 3 runs (4 atoms): from 6 s (245 k-points, bands at 3 k-points) to 14 s (245 k-points, bands at 112 k-points) on 4 vCPUs, summing to 28 s.", "Our DFT code, HSE06 single point (4 atoms, 196 k-points): 16 s on 16 vCPUs (AMD EPYC).", "Our DFT code, HSE06 single point with band energies (4 atoms, 196 k-points, bands at 3 k-points): 43 s on 16 vCPUs (AMD EPYC).", "Our DFT code, r²SCAN DFPT permittivity and Born charges with their ground state (4 atoms, 75 k-points): 95 s on 4 vCPUs (AMD EPYC).", "Our DFT code, r²SCAN DFPT Γ-point phonons with their ground state (4 atoms, 75 k-points): 3.8 min on 4 vCPUs (AMD EPYC).", "pydefect, finite-size charge corrections, 24 runs: 2 to 4 s each on 4 vCPUs, summing to 62 s.", "Its runs, timed or not, include those on the perfect crystal, and any on an element, but not those behind its hull of competing phases."]}}